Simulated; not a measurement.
{"formula": "Nb5Rh", "space_group": "Cmmm", "property": "plasma frequency and Fermi velocity", "method": {"name": "r²SCAN", "program": "The DFT code and BoltzTraP2 26.3.1", "known_error": "In our tests on 28 metals, its plasma frequencies missed the measured ones by 13% in the median and were mostly too high, most of all in the magnets Fe and FeSn, at 1.7 and 2.6 times the measured."}, "notes": ["BoltzTraP2 interpolated the bands from 2213 irreducible k-points. The sums over the Fermi surface are at 300 K, without spin–orbit coupling. The plasma frequency is Drude's, unscreened. All electrons are taken to have one mean free path λ, which isn't calculated. Correlations that make electrons heavier are left out."], "structure": {"cell": {"a": 4.569, "b": 9.82, "c": 4.599}, "sites": [["Nb", "2a", 0, 0, 0], ["Nb", "4i", 0, 0.3344, 0], ["Nb", "4j", 0, 0.1641, 0.5], ["Rh", "2c", 0.5, 0, 0.5]], "relaxed_in": "r²SCAN", "starting_structure": "a calculated one from the Alexandria database"}, "values": {"plasma_frequency_eV": 5.34, "rms_fermi_velocity_1e5_m_per_s": 5.44, "resistivity_times_mean_free_path_1e-16_ohm_m2": 10.2, "lowest_plasma_frequency_eV": 4.42, "highest_plasma_frequency_eV": 5.98, "resistivity_times_mean_free_path_along_best_axis_1e-16_ohm_m2": 8.23, "resistivity_times_mean_free_path_along_worst_axis_1e-16_ohm_m2": 14.3}, "ground_state": {"method": "r²SCAN", "program": "dft", "energy_above_hull_meV_per_atom": 29, "magnetic_order": "none"}, "notes_on_the_results": {"notes": ["The plasma frequency is 5.98 eV along a, 5.48 along c and 4.42 along b, with a root mean square of 5.34. On their own k-mesh, these sums have 0.63 states per eV and atom at the Fermi level.", "The resistivity times λ is 8.23 × 10⁻¹⁶ Ω m² along a, 9.83 along c and 14.3 along b, with a harmonic mean of 10.2."]}, "run_times": {"this_property": ["r²SCAN single point with band energies (6 atoms, 480 k-points, bands at 125 k-points): 13 s on 4 vCPUs (Intel Xeon).", "r²SCAN single point with band energies, 7 runs (6 atoms, 480 k-points): from 5 s (bands at 320 k-points) to 25 s (bands at 1,107 k-points) on 16 vCPUs, summing to 84 s.", "BoltzTraP2, band interpolation and Boltzmann transport, 4 runs (6 atoms, 7 bands): from 6 s (125 irreducible k-points) to 37 s (2,213 irreducible k-points) on 4 vCPUs (AMD EPYC), summing to 62 s.", "Together these used 27 vCPU-minutes."]}}